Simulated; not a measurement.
{"formula": "MnIn2TiO6", "space_group": "R3", "property": "infrared spectrum", "method": {"name": "r²SCAN+U (U = 1.7 eV on Mn and 1.4 eV on Ti), from the harmonic vibrations at Γ and the Born charges, with those charges from Berry phases, and with the electronic permittivity in HSE06", "program": "dft", "known_error": "In our tests of r²SCAN on 200 measured infrared and Raman lines of 41 crystals, half of the frequencies were within 1.6% and nine in ten within 7%, soft ones worst, but no intensity was compared with a measurement; none of those tests was on a magnet."}, "notes": ["In our tests HSE06's electronic permittivity was 5% below the measured one in MnO, and 7 to 25% below PBEsol+U's in four oxides.", "By symmetry, the optical modes are 9A + 9E, seen in both Raman and infrared spectra.", "Only a few kinds of bond are examined in naming a mode's motion, so it may also stretch others.", "The lines are at their harmonic, transverse frequencies. Stability away from Γ wasn't calculated. Intensities are areas, averaged over directions and for a mole of the formula as it's written. A relative one has the largest as 100. Brackets give the direction of the field that is absorbed. Only the main shares of the kinetic energy are given.", "The remaining notes are on the crystal's structure and ground state.", "In our tests on oxides of divalent Mn or Ni, the gap in r²SCAN with a U was mostly too narrow, by up to 1.8 eV.", "r²SCAN+U can choose the wrong magnetic order, or give one to a crystal that really has none."], "caution": "The crystal's structure or ground state is in some doubt; see the notes after the results.", "values": {"infrared_active_lines": 18, "strongest_line_cm-1": 422, "its_intensity_km_per_mol": 2467, "total_intensity_km_per_mol": 9928, "highest_polar_longitudinal_frequency_cm-1": 691, "lines": [{"frequency_cm-1": 130, "symmetry": "A (∥ c)", "relative_intensity": 0, "raman_active": true, "kinetic_energy": "In 65%, Mn 19%"}, {"frequency_cm-1": 173, "symmetry": "E (⊥ c)", "relative_intensity": 3, "raman_active": true, "kinetic_energy": "In 80%"}, {"frequency_cm-1": 175, "symmetry": "A (∥ c)", "relative_intensity": 2, "raman_active": true, "kinetic_energy": "Mn 59%, In 33%"}, {"frequency_cm-1": 207, "symmetry": "E (⊥ c)", "relative_intensity": 0, "raman_active": true, "kinetic_energy": "Mn 60%, In 27%"}, {"frequency_cm-1": 223, "symmetry": "A (∥ c)", "relative_intensity": 44, "raman_active": true, "kinetic_energy": "O 58%, In 35%"}, {"frequency_cm-1": 233, "symmetry": "E (⊥ c)", "relative_intensity": 29, "raman_active": true, "kinetic_energy": "O 72%, In 15%"}, {"frequency_cm-1": 273, "symmetry": "E (⊥ c)", "relative_intensity": 13, "raman_active": true, "kinetic_energy": "O 62%, Ti 21%"}, {"frequency_cm-1": 317, "symmetry": "E (⊥ c)", "relative_intensity": 53, "raman_active": true, "kinetic_energy": "O 80%, Ti 18%"}, {"frequency_cm-1": 359, "symmetry": "A (∥ c)", "relative_intensity": 25, "raman_active": true, "kinetic_energy": "Ti 62%, O 24%"}, {"frequency_cm-1": 380, "symmetry": "A (∥ c)", "relative_intensity": 2, "raman_active": true, "kinetic_energy": "O 98%"}, {"frequency_cm-1": 391, "symmetry": "E (⊥ c)", "relative_intensity": 37, "raman_active": true, "kinetic_energy": "O 86%"}, {"frequency_cm-1": 422, "symmetry": "E (⊥ c)", "relative_intensity": 100, "raman_active": true, "kinetic_energy": "O 81%, Ti 16%", "motion": "stretches Ti–O"}, {"frequency_cm-1": 446, "symmetry": "A (∥ c)", "relative_intensity": 13, "raman_active": true, "kinetic_energy": "O 97%"}, {"frequency_cm-1": 474, "symmetry": "A (∥ c)", "relative_intensity": 28, "raman_active": true, "kinetic_energy": "O 94%", "motion": "stretches Ti–O"}, {"frequency_cm-1": 492, "symmetry": "E (⊥ c)", "relative_intensity": 45, "raman_active": true, "kinetic_energy": "O 90%", "motion": "stretches Ti–O"}, {"frequency_cm-1": 576, "symmetry": "E (⊥ c)", "relative_intensity": 2, "raman_active": true, "kinetic_energy": "O 96%"}, {"frequency_cm-1": 594, "symmetry": "A (∥ c)", "relative_intensity": 0, "raman_active": true, "kinetic_energy": "O 99%"}, {"frequency_cm-1": 649, "symmetry": "A (∥ c)", "relative_intensity": 3, "raman_active": true, "kinetic_energy": "O 99%", "motion": "stretches Ti–O"}]}, "structure": {"cell": {"a": 5.357, "c": 14.28}, "sites": [["Mn", "3a", 0, 0, 0], ["In", "3a", 0, 0, 0.2196], ["In", "3a", 0, 0, 0.7201], ["Ti", "3a", 0, 0, 0.5086], ["O", "9b", 0.0075, 0.7182, 0.6071], ["O", "9b", 0.0333, 0.3328, 0.1141]], "relaxed_in": "r²SCAN+U (U = 1.7 eV on Mn and 1.4 eV on Ti)", "starting_structure": "a calculated one from the Alexandria database"}, "ground_state": {"method": "r²SCAN+U", "program": "dft", "energy_above_hull_meV_per_atom": 54, "magnetic_order": "ferromagnetic", "kind_of_order_is_decided_in_this_method": false}, "notes_on_the_results": {"notes": ["The Born charges, as means over directions and each element's atoms, are 2.53 for Mn, 3.44 for In, 5.25 for Ti and −2.44 for O. A line's dipole needn't follow from the mean Born charges, since their principal values run from −3.89 to −1.54 for O.", "The remaining notes are on the crystal's structure and ground state.", "The magnetic order is undecided, since the lowest states are too close to rank with confidence.", "The gap depends on the order: in r²SCAN+U and on the same k-points, another state, with opposed spins and no net moment, has a gap that is 0.29 eV wider."]}, "run_times": {"this_property": ["r²SCAN+U finite-difference Γ-point phonons with their ground state (10 atoms, 5×5×5 k-mesh, spin-polarised): 2.5 min on 16 vCPUs (Intel Xeon).", "r²SCAN+U single point with Berry-phase polarisation (10 atoms, 6×6×6 k-mesh, spin-polarised): 14 s on 4 vCPUs (AMD EPYC).", "r²SCAN+U single point with Berry-phase polarisation, 20 runs (10 atoms, 6×6×6 k-mesh, spin-polarised): 10 to 49 s each on 16 vCPUs, summing to 6.6 min.", "HSE06 single point (10 atoms, 50 k-points, spin-polarised): 25 s on 16 vCPUs (Intel Xeon).", "HSE06 DFPT permittivity and Born charges with their ground state (10 atoms, 50 k-points, further k-points of its own for the field's response, spin-polarised): 3.1 min on 16 vCPUs (Intel Xeon).", "Together these used 3.4 vCPU-hours."]}}